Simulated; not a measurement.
{"formula": "Ni(AsF6)2", "space_group": "P-1", "property": "Bader charges", "method": {"name": "r²SCAN+U+rVV10 (U = 2.4 eV on Ni), with Bader's analysis of the density", "program": "our DFT code", "known_error": "In our tests on over 100 crystals, our DFT code's and VASP's mean charges of an element differed by 0.01 e in the median, and by about 0.3 e at most, in perchlorates, where our DFT code's match a calculation with all the electrons."}, "notes": ["Sites are numbered by element in the order of the structure's list, and are given only where an element's atoms differ by 0.05 e or more.", "A Bader charge is not an oxidation state: in a salt it's usually smaller, and in an alloy it also counts how the atoms share the space.", "Our own script averages the atoms' charges, and gives any maximum of the density on a bond between two like atoms of a non-metal or metalloid to those atoms.", "The remaining notes are on the crystal's structure and ground state.", "In our tests on five chlorides and bromides, the gap in r²SCAN with a U was up to 1.5 eV too narrow. We have tested no fluoride, whose gap may be several eV too narrow.", "r²SCAN+U+rVV10 can choose the wrong magnetic order, or give one to a crystal that really has none."], "structure": {"cell": {"a": 4.777, "b": 5.158, "c": 8.312, "alpha": 74.61, "beta": 89.84, "gamma": 62.49}, "sites": [["Ni", "1a", 0, 0, 0], ["As", "2i", 0.2601, 0.5067, 0.74], ["F", "2i", 0.0217, 0.2721, 0.4294], ["F", "2i", 0.0029, 0.7228, 0.8686], ["F", "2i", 0.0742, 0.2683, 0.7992], ["F", "2i", 0.4378, 0.7307, 0.7144], ["F", "2i", 0.4745, 0.7354, 0.0632], ["F", "2i", 0.4832, 0.7376, 0.3578]], "relaxed_in": "r²SCAN+U+rVV10 (U = 2.4 eV on Ni)", "starting_structure": "a guess, made by putting other elements into another crystal's structure, and relaxing or resizing it with learned potentials"}, "values": {"mean_charges_e": {"Ni": 1.57, "As": 3.26, "F": -0.67}, "charges_of_unlike_sites_e": {"F1": -0.64, "F2": -0.7, "F3": -0.69, "F4": -0.66, "F5": -0.7, "F6": -0.65}, "mean_basin_volumes_Å3": {"Ni": 8.8, "As": 5.1, "F": 12.9}}, "ground_state": {"method": "r²SCAN+U+rVV10", "program": "our DFT code", "energy_above_hull_meV_per_atom": 0, "magnetic_order": "antiferromagnetic"}, "run_times": {"this_property": ["Our DFT code, r²SCAN+U+rVV10 single point with Bader charges (30 atoms, 128 k-points, spin-polarised): 2.1 min on 16 vCPUs (AMD EPYC)."]}}